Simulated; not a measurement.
{"formula": "ZnScVO4", "space_group": "C2/m", "property": "magnetic ordering temperature, exchange couplings and magnons", "method": {"name": "r²SCAN+U (U = 1 eV on V) fit to collinear orders' energies, with a classical Monte Carlo", "program": "The DFT code and UppASD 6.0.2", "known_error": "On oxides and fluorides with a U it was mostly too low, and came within a quarter of the measured ordering temperature for 7 of 9 in our first test but only 1 of 11 in a second, where it gave 0.1 to 2 times the measured one, and it was far too high for a ferromagnetic iodide."}, "notes": ["The couplings are from the energies of collinear orders, with the relaxed crystal held. 18 runs were made, in cells of up to 56 atoms. The k-meshes have 16 to 32 points.", "The magnons are from linear spin-wave theory without anisotropy.", "The Curie–Weiss temperature is much rougher than an ordering temperature, and can have the wrong sign where couplings compete.", "A coupling's neighbours are the number of such pairs that an atom of its first site has, on average.", "With the same couplings, quantum spins S would have mean-field and Curie–Weiss temperatures (S + 1)/S times as large as these classical ones.", "With a U the couplings and magnons may still be too strong. Classical spins order too low, which can hide that in the temperature.", "The remaining notes are on the crystal's structure and ground state.", "In our tests on oxides, the gap in r²SCAN with a U missed measured ones by 0.5 eV on average, and was about as often too wide as too narrow.", "r²SCAN+U can choose the wrong magnetic order, or give one to a crystal that really has none.", "With a U, an order of the d orbitals can distort a crystal far more than it really does."], "caution": "Some of these results are doubtful; see the notes after them.", "values": {"neel_temperature_K": 37, "mean_field_temperature_K": 71, "curie_weiss_temperature_K": -53, "model_keeps_the_order": true, "magnon_bandwidth_meV": 22, "fastest_magnon_speed_km_per_s": 9.4, "slowest_magnon_speed_km_per_s": 3.6, "mean_spins_with_what_they_induce_μB": {"V": 2.0}, "chief_couplings": [{"pair": "V–V", "distance_Å": 2.99, "neighbours": 2, "spins": "opposed", "J_meV": -6.44}, {"pair": "V–V", "distance_Å": 5.25, "neighbours": 2, "spins": "parallel", "J_meV": -0.35}, {"pair": "V–V", "distance_Å": 5.28, "neighbours": 2, "spins": "opposed", "J_meV": -0.45}, {"pair": "V–V", "distance_Å": 5.97, "neighbours": 2, "spins": "parallel", "J_meV": 1.52}, {"pair": "V–V", "distance_Å": 6.04, "neighbours": 2, "spins": "opposed", "J_meV": -0.84}, {"pair": "V–V", "distance_Å": 6.16, "neighbours": 2, "spins": "opposed", "J_meV": -0.32}]}, "structure": {"cell": {"a": 10.495, "b": 5.975, "c": 6.16, "beta": 125.52}, "sites": [["Zn", "4i", 0.3753, 0, 0.6229], ["Sc", "2a", 0, 0, 0], ["Sc", "2c", 0, 0, 0.5], ["V", "4e", 0.25, 0.25, 0], ["O", "4i", 0.2441, 0, 0.2268], ["O", "4i", 0.2455, 0, 0.7694], ["O", "8j", 0.0157, 0.2362, 0.7647]], "relaxed_in": "r²SCAN+U (U = 1 eV on V)", "starting_structure": "a calculated one from the Alexandria database"}, "ground_state": {"method": "r²SCAN+U", "program": "dft", "energy_above_hull_meV_per_atom": 30, "magnetic_order": "antiferromagnetic"}, "notes_on_the_results": {"notes": ["They are fitted to E = −Σ J e·e over pairs of unit vectors, so a positive J favours parallel spins. There are 10 couplings, out to 6.8 Å, which take in those of longer bonds. Of the couplings, 4 are too small to tell from none, and taken as none. The fit misses the energies by 0.36 meV per spin, where those energies span 16 meV per spin. With only 7 of the couplings it misses by 0.47, so the others may be standing in for something else, and the results are rough.", "All of one atom's couplings add up to: V +18.4 meV. In such a sum each counts as positive where it favours this order. In the model, parallel spins lie 16 meV per spin above this order, with the structure held.", "In the model this order is stable against every small turn, so no spiral, canting or other order lies lower.", "The remaining notes are on the crystal's structure and ground state.", "The crystal's structure is within 0.1 Å of space group Imma.", "The crystal's relaxation began in space group Imma with 14 atoms in the primitive cell, and didn't keep that symmetry."]}, "run_times": {"this_property": ["r²SCAN+U single point, 18 runs (spin-polarised): from 13 s (28 atoms, 32 k-points) to 4.3 min (56 atoms, 16 k-points) on 16 vCPUs (AMD EPYC), summing to 20 min.", "UppASD, classical Heisenberg Monte Carlo temperature scan with the model's ground state and spin waves (4 spins and 24 couplings per cell, supercells of some thousands of spins): 17 s on 16 vCPUs (AMD EPYC).", "Together these used 5.3 vCPU-hours."]}}